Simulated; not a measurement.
{"formula": "CoPtF6", "space_group": "R-3", "property": "phonon spectrum", "method": {"name": "harmonic phonons by finite displacements in r²SCAN+U", "program": "The DFT code for the forces and phonopy 4.13 for the interpolation, with our own scripts for the force constants and sums", "known_error": "In our tests of r²SCAN on magnetic insulators, mostly with a U, the highest optical frequency at Γ, without any longitudinal shift, was typically 1% from the measured one and at worst 35% (17 crystals), and the entropy, which lacks the spins' part, up to 22% too low (4)."}, "notes": ["The force constants are from frozen waves at 4 distinct wavevectors, on a superlattice that is at least 9 Å across.", "The LO–TO splitting is from Born charges and ε∞ found by perturbation theory with PBEsol+U, on the crystal as relaxed in PBEsol+U, with a U of 3.32 eV on Co, so the longitudinal modes and the highest frequency are less sure than the rest.", "The optical frequencies at Γ are without the shift of the longitudinal modes.", "On a superlattice under 10 Å across the displacements may be off by 5% or more, since it has few of the long waves on which they rest.", "The sums over the modes are given whether or not the crystal survives to each temperature, and leave out anharmonicity, thermal expansion and the spins' part.", "An instability between the calculated wavevectors could be missed, as could a weak one to a uniform strain.", "The Debye temperature is that of a Debye spectrum with the same mean frequency, and can lie far from the usual one, which rests on the sound waves.", "The dispersion's lines are in the reciprocal axes of the conventional cell, and run from Γ up to the wave that doubles the primitive cell. A point with * is interpolated, which is least sure for the lowest branches, and can make a real mode imaginary. At ζ = 0 the longitudinal modes have their shift for that direction. On a superlattice under 10 Å across, a low mode with * can be off by half or more, as one was in our test of HfVGe.", "Wavevectors q are in the reciprocal axes of the conventional cell.", "The values leave out spin–orbit coupling.", "The remaining notes are on the crystal's structure and ground state.", "In our tests on five chlorides and bromides, the gap in r²SCAN with a U was up to 1.5 eV too narrow. We have tested no fluoride, whose gap may be several eV too narrow.", "r²SCAN+U can choose the wrong magnetic order, or give one to a crystal that really has none."], "structure": {"cell": {"a": 4.997, "c": 13.691}, "sites": [["Co", "3a", 0, 0, 0], ["Pt", "3b", 0, 0, 0.5], ["F", "18f", 0.0087, 0.3542, 0.2487]], "relaxed_in": "r²SCAN+U (U = 2.3 eV on Co)", "starting_structure": "a measured one from the Crystallography Open Database"}, "values": {"has_imaginary_modes": false, "highest_frequency_cm-1": 635, "optical_frequencies_at_gamma_cm-1": [149, 149, 193, 200, 200, 226, 226, 226, 251, 254, 265, 265, 352, 360, 360, 562, 564, 564, 568, 568, 593], "highest_longitudinal_frequency_at_gamma_cm-1": 625, "frequencies_at_zone_boundary_cm-1": {"q = (0, 1/2, 1)": [63, 72, 94, 117, 132, 168, 184, 191, 194, 227, 240, 256, 262, 271, 278, 350, 363, 374, 563, 568, 569, 578, 580, 597], "q = (1/2, 0, 1/2)": [88, 95, 108, 112, 116, 127, 156, 181, 211, 221, 245, 267, 302, 307, 313, 319, 341, 341, 544, 547, 582, 585, 595, 624], "q = (0, 0, 3/2)": [89, 89, 109, 109, 119, 149, 171, 171, 200, 238, 238, 258, 317, 317, 318, 318, 326, 327, 544, 544, 585, 585, 592, 635]}, "dispersion_cm-1": {"(ζ, 0, 0)": {"ζ = 0": [0, 0, 0, 149, 149, 193, 200, 209, 226, 226, 227, 251, 254, 265, 265, 352, 360, 371, 562, 564, 568, 568, 593, 622], "ζ = 3/8*": [60, 67, 95, 126, 131, 145, 177, 182, 203, 228, 249, 258, 272, 290, 319, 324, 346, 360, 547, 553, 577, 580, 597, 620], "ζ = 3/4*": [61, 91, 106, 120, 121, 149, 171, 190, 197, 228, 244, 259, 272, 307, 319, 324, 329, 363, 545, 562, 563, 590, 592, 623], "ζ = 9/8*": [62, 71, 101, 122, 127, 163, 178, 182, 201, 234, 240, 259, 284, 285, 319, 322, 348, 352, 547, 550, 580, 581, 593, 629], "ζ = 3/2": [63, 72, 94, 117, 132, 168, 184, 191, 194, 227, 240, 256, 262, 271, 278, 350, 363, 374, 563, 568, 569, 578, 580, 597]}, "(ζ, ζ, 0)": {"ζ = 0": [0, 0, 0, 149, 149, 193, 200, 209, 226, 226, 227, 251, 254, 265, 265, 352, 360, 371, 562, 564, 568, 568, 593, 622], "ζ = 1/6*": [35, 64, 74, 131, 139, 161, 182, 194, 203, 226, 250, 252, 256, 295, 305, 334, 346, 366, 547, 562, 568, 580, 597, 621], "ζ = 1/4*": [54, 90, 103, 121, 128, 134, 170, 189, 198, 233, 253, 255, 259, 310, 316, 322, 335, 366, 544, 562, 567, 582, 597, 619], "ζ = 1/3*": [71, 85, 99, 124, 130, 136, 168, 185, 194, 239, 251, 253, 264, 294, 298, 331, 355, 366, 547, 562, 569, 580, 593, 612], "ζ = 1/2": [63, 72, 94, 117, 132, 168, 184, 191, 194, 227, 240, 256, 262, 271, 278, 350, 363, 374, 563, 568, 569, 578, 580, 597]}, "(0, 0, ζ)": {"ζ = 0": [0, 0, 0, 149, 149, 200, 200, 214, 226, 226, 226, 251, 256, 265, 265, 360, 360, 360, 564, 564, 568, 568, 593, 625], "ζ = 3/8*": [27, 27, 37, 145, 145, 196, 196, 201, 223, 227, 227, 256, 264, 272, 272, 357, 357, 358, 556, 556, 575, 575, 593, 627], "ζ = 3/4*": [53, 53, 72, 134, 134, 182, 186, 186, 214, 231, 231, 257, 285, 285, 285, 347, 347, 352, 549, 549, 581, 581, 592, 630], "ζ = 9/8*": [75, 75, 102, 120, 120, 162, 175, 175, 204, 236, 236, 258, 301, 301, 307, 334, 334, 341, 545, 545, 584, 584, 592, 634], "ζ = 3/2": [89, 89, 109, 109, 119, 149, 171, 171, 200, 238, 238, 258, 317, 317, 318, 318, 326, 327, 544, 544, 585, 585, 592, 635]}}, "density_of_states": {"bin_width_cm-1": 40, "percent_of_modes": [1, 6, 8, 10, 12, 6, 13, 7, 9, 4, 0, 0, 0, 6, 14, 4]}, "mean_frequency_cm-1": 304, "mean_frequency_by_element_cm-1": {"Co": 218, "Pt": 197, "F": 337}, "debye_temperature_of_the_mean_frequency_K": 584, "widest_gap_cm-1": 170, "branch_groups": [{"branches": 18, "range_cm-1": [0, 374], "kinetic_energy_percent": {"F": 69, "Co": 16, "Pt": 14}}, {"branches": 6, "range_cm-1": [544, 635], "kinetic_energy_percent": {"F": 92}}], "zero_point_energy_meV_per_atom": 56.6, "vibrational_free_energy_meV_per_atom": {"50 K": 56, "100 K": 54, "200 K": 43, "298 K": 23, "600 K": -75, "1000 K": -262}, "vibrational_entropy_J_per_K_mol_atoms": {"50 K": 1.8, "100 K": 6.3, "200 K": 15.5, "298 K": 22.9, "600 K": 38.5, "1000 K": 50.8}, "isochoric_heat_capacity_J_per_K_mol_atoms": {"50 K": 3.8, "100 K": 9.6, "200 K": 16.9, "298 K": 20.3, "600 K": 23.6, "1000 K": 24.4}, "isochoric_specific_heat_at_298_K_J_per_g_K": 0.441, "mean_on_site_force_constant_N_per_m": {"Co": 198, "Pt": 821, "F": 161}, "rms_displacement_along_one_axis_at_298_K_Å": {"Co": 0.084, "Pt": 0.075, "F": 0.109}, "rms_displacement_along_one_axis_at_0_K_Å": {"Co": 0.041, "Pt": 0.029, "F": 0.061}, "rms_displacement_by_axis_at_298_K_Å": {"Co": {"c": 0.085, "perpendicular to c": 0.084}, "Pt": {"c": 0.073, "perpendicular to c": 0.076}, "F": {"c": 0.114, "perpendicular to c": 0.106}}}, "ground_state": {"method": "r²SCAN+U", "program": "dft", "energy_above_hull_meV_per_atom": 0, "magnetic_order": "ferromagnetic"}, "notes_on_the_results": {"notes": ["The zone's boundary is listed only where a wave doubles the cell. The softest mode there has 58% of its kinetic energy on Pt, 25% on F and 17% on Co.", "The forces are those of its calculated ferromagnetic order at 0 K."]}, "run_times": {"this_property": ["r²SCAN+U single point, 43 runs (spin-polarised): from 16 s (8 atoms, 288 k-points) to 54 s (16 atoms, 144 k-points) on 16 vCPUs, summing to 23 min.", "PBEsol+U single point, 5 runs (8 atoms, spin-polarised): from 4 s (4×4×4 k-mesh, light settings) to 15 s (432 k-points) on 4 vCPUs (AMD EPYC), summing to 41 s.", "PBEsol+U search for the lowest filling of the orbitals, 2 runs (8 atoms, 3×3×3 k-mesh, spin-polarised, light settings): 3 to 13 s each on 4 vCPUs (AMD EPYC).", "PBEsol+U relaxation (8 atoms, 98 k-points, spin-polarised, 6 steps): 14 s on 4 vCPUs (AMD EPYC).", "PBEsol+U single point with band energies, 2 runs (8 atoms, 432 k-points, spin-polarised): 13 s (bands at 90 k-points) and 15 s (bands at 7 k-points) on 4 vCPUs (AMD EPYC).", "PBEsol+U DFPT permittivity and Born charges with their ground state (8 atoms, 162 k-points, 648-point k-mesh for the field's response in a reduced basis, 2,592-point k-mesh for the sum of the electric susceptibility, spin-polarised): 2.4 min on 16 vCPUs (AMD EPYC).", "phonopy, phonon spectrum and thermal properties from given force constants (8 atoms): 4 s on 4 vCPUs (AMD EPYC).", "phonopy, phonon density of states from given force constants (8 atoms): 3 s on 4 vCPUs (AMD EPYC).", "phonopy, phonon dispersion from given force constants (8 atoms): 2 s on 4 vCPUs (AMD EPYC).", "Together these used 6.8 vCPU-hours."]}}